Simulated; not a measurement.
{"formula": "Cs2PdPo2", "space_group": "Immm", "property": "Bader charges", "method": {"name": "r²SCAN+rVV10, with Bader's analysis of the density", "program": "our DFT code", "known_error": "In our tests on over 100 crystals, our DFT code's and VASP's mean charges of an element differed by 0.01 e in the median, and by about 0.3 e at most, in perchlorates, where our DFT code's match a calculation with all the electrons."}, "notes": ["A Bader charge is not an oxidation state: in a salt it's usually smaller, and in an alloy it also counts how the atoms share the space.", "Our own script averages the atoms' charges, and gives any maximum of the density on a bond between two like atoms of a non-metal or metalloid to those atoms.", "The values leave out spin–orbit coupling.", "The remaining notes are on the crystal's structure and ground state.", "Nearly all the compounds of Po from which the hull is built are copies of like elements' compounds, so a missing competing phase is likelier than usual.", "Without spin–orbit coupling, the gap in r²SCAN+rVV10 of a compound of Pb, Bi or Po can be far wider than the real one, as it is in PbTe and Bi₂Te₃.", "With spin–orbit coupling a gap in r²SCAN+rVV10 is usually too narrow, so it needn't be nearer the real one than the gap without."], "structure": {"cell": {"a": 4.159, "b": 8.468, "c": 11.422}, "sites": [["Cs", "4i", 0, 0, 0.2987], ["Pd", "2b", 0, 0.5, 0.5], ["Po", "4g", 0, 0.2129, 0]], "relaxed_in": "r²SCAN+rVV10", "starting_structure": "a guess, made by putting other elements into another crystal's structure, with its cell estimated from like compounds, by learned potentials and a fit to DFT's volumes"}, "values": {"mean_charges_e": {"Cs": 0.72, "Pd": -0.31, "Po": -0.57}, "mean_basin_volumes_Å3": {"Cs": 40.3, "Pd": 26.9, "Po": 46.9}}, "ground_state": {"method": "r²SCAN+rVV10", "program": "our DFT code", "energy_above_hull_meV_per_atom": 0, "magnetic_order": "none"}, "run_times": {"this_property": ["Our DFT code, r²SCAN+rVV10 single point with Bader charges (5 atoms, 288 k-points): 36 s on 4 vCPUs (Intel Xeon)."]}}